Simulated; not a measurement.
{"formula": "TaNiGa", "space_group": "F-43m", "property": "surface energy and band edges", "of": {"face": "(1 1 0)", "termination": "TaNiGa, with TaNiGa at 2.02 Å beneath it as cut"}, "method": {"name": "r²SCAN on a slab, with HSE06 for the band edges that are marked so", "program": "dft", "known_error": "In our tests on ten faces, ionisation energies were on average 0.4 eV off in HSE06 and 0.8 in r²SCAN, and up to 1.1 and 1.7 too low (MgO), and seven faces' affinities 0.3 and 0.4 eV off on average, and up to 0.9 and 1.2; the surface energy is untested."}, "notes": ["The slab has no spin, so any moment that Ni would take up at the face is left out.", "The band edges given are the crystal's own.", "The surface stress is rough: in our test on one face of a metal, it went from 0.8 to 1.9 N/m with the mesh and the thickness.", "The cut breaks 17.4 Ta–Ga (2.85 Å), 8.7 Ni–Ga (2.47 Å) and 8.7 Ta–Ni (2.47 Å) bonds per nm², for the two new faces together.", "The slab is bare and stoichiometric. A learned potential (PET-OMat) chose its cut and starting positions, from which r²SCAN relaxed it, with its middle held. A reconstruction may have been missed.", "The remaining notes are on the crystal's structure and ground state.", "In an intermetallic compound, boride, carbide or silicide of a transition metal, the gap in r²SCAN can be too wide as well as too narrow.", "With spin–orbit coupling a gap in r²SCAN is usually too narrow, so it needn't be nearer the real one than the gap without."], "caution": "Some of these results are doubtful; see the notes after them.", "structure": {"cell": {"a": 5.699}, "sites": [["Ta", "4a", 0, 0, 0], ["Ni", "4c", 0.25, 0.25, 0.25], ["Ga", "4b", 0.5, 0.5, 0.5]], "relaxed_in": "r²SCAN", "starting_structure": "a calculated one from the Alexandria database", "slab": {"atoms": 33, "thickness_A": 22.2, "surface_cell": {"a": 4.03, "b": 5.7, "gamma": 90.0}}}, "values": {"surface_energy_J_per_m2": 2.79, "ionisation_energy_eV": 4.84, "electron_affinity_eV": 4.3, "ionisation_energy_hse06_eV": 4.76, "electron_affinity_hse06_eV": 4.3, "work_function_eV": 4.4, "gap_at_face_eV": 0.0, "tensile_surface_stress_averaged_over_directions_N_per_m": 1.1, "outer_atoms_move_out_from_slab_middle_A": {"Ta": -0.05, "Ni": -0.07, "Ga": -0.04}}, "ground_state": {"method": "r²SCAN", "program": "dft", "energy_above_hull_meV_per_atom": 0, "magnetic_order": "none"}, "notes_on_the_results": {"notes": ["The face has states of its own at the Fermi level. Moments or a larger reconstruction could open a gap and lower the energy.", "HSE06 was run on a mesh that is coarse for a slab with no gap, so its band edges are less sure.", "The values leave out spin–orbit coupling, which takes the crystal's gap from 0.54 to 0.37 eV, and can move both band edges.", "Another cut of this face gives 2.83 J/m²."]}, "run_times": {"this_property": ["The learned potential PET-OMat, first guess at the structure, which DFT may not use (3 atoms): 7 s on 4 vCPUs (AMD EPYC).", "The learned potential PET-OMat, screening and relaxations of candidate slabs, 4 runs (at most 128 atoms): from 25 s (1 face) to 95 s (7 faces) on 16 vCPUs (AMD EPYC), summing to 3.1 min.", "r²SCAN single point, 12 runs: from 19 s (3 atoms, 539 k-points) to 2.3 min (3 atoms, 4,256 k-points) on 4 vCPUs (Intel Xeon), summing to 12 min.", "r²SCAN single point, 15 runs: from 17 s (21 atoms, 196 k-points, cell with vacuum) to 4.5 min (72 atoms, 70 k-points, cell with vacuum) on 16 vCPUs, summing to 23 min.", "r²SCAN relaxation in a fixed cell, 8 runs (cell with vacuum): from 18 s (30 atoms, 16 k-points, 5 steps) to 5.8 min (66 atoms, 36 k-points, 4 steps) on 16 vCPUs (Intel Xeon), summing to 11 min.", "r²SCAN single point with band energies (42 atoms, 25 k-points, bands at 24 k-points, cell with vacuum): 59 s on 16 vCPUs (Intel Xeon).", "r²SCAN single point with band energies (3 atoms, 7×7×7 k-mesh, bands at 1 k-point): 8 s on 4 vCPUs (Intel Xeon).", "HSE06 single point with band energies (3 atoms, 7×7×7 k-mesh, bands at 2 k-points): 16 s on 16 vCPUs (Intel Xeon).", "HSE06 single point, 3 runs (cell with vacuum): from 68 s (24 atoms, 20 k-points) to 3.3 min (48 atoms, 10 k-points) on 16 vCPUs, summing to 6.2 min.", "Together these used 13 vCPU-hours.", "These runs were for 6 cuts of its faces together."]}}